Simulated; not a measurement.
{"formula": "CuNiCo4S8", "space_group": "F-43m", "property": "plasma frequency and Fermi velocity", "method": {"name": "r²SCAN", "program": "The DFT code and BoltzTraP2 26.3.1", "known_error": "In our tests on 28 metals, its plasma frequencies missed the measured ones by 13% in the median and were mostly too high, most of all in the magnets Fe and FeSn, at 1.7 and 2.6 times the measured."}, "notes": ["BoltzTraP2 interpolated the bands from 144 irreducible k-points. The sums over the Fermi surface are at 300 K, without spin–orbit coupling, averaged over magnetic domains. The plasma frequency is Drude's, unscreened. All electrons are taken to have one mean free path λ, which isn't calculated. Correlations that make electrons heavier are left out.", "These are the figures of the magnetic order that is given, and can change much with that order.", "The remaining notes are on the crystal's structure and ground state.", "Without a U, r²SCAN can turn an insulating sulfide or selenide with moments into a metal, as r²SCAN did GaV₄S₈ in our tests, though most such metals had no gap in HSE06 either."], "caution": "The crystal's structure or ground state is in some doubt; see the notes after the results.", "values": {"plasma_frequency_eV": 1.76, "rms_fermi_velocity_1e5_m_per_s": 2.08, "resistivity_times_mean_free_path_1e-16_ohm_m2": 36.1}, "structure": {"cell": {"a": 9.388}, "sites": [["Cu", "4a", 0, 0, 0], ["Ni", "4c", 0.25, 0.25, 0.25], ["Co", "16e", 0.6257, 0.6257, 0.6257], ["S", "16e", 0.3849, 0.3849, 0.3849], ["S", "16e", 0.8629, 0.8629, 0.8629]], "relaxed_in": "r²SCAN", "starting_structure": "a calculated one from the Materials Project"}, "ground_state": {"method": "r²SCAN", "program": "dft", "energy_above_hull_meV_per_atom": 2, "magnetic_order": "antiferromagnetic"}, "notes_on_the_results": {"notes": ["On their own k-mesh, these sums have 0.40 states per eV and atom at the Fermi level.", "The remaining notes are on the crystal's structure and ground state.", "Only some starts reach its moments, and DFT often gives such a metal moments that the real one lacks, so this one's may not be real."]}, "run_times": {"this_property": ["r²SCAN single point with band energies, 7 runs (28 atoms, 256 k-points, spin-polarised): from 52 s (bands at 28 k-points) to 3.1 min (bands at 160 k-points) on 16 vCPUs (AMD EPYC), summing to 15 min.", "BoltzTraP2, band interpolation and Boltzmann transport, 3 runs (28 atoms): from 5 s (16 bands, 28 irreducible k-points) to 5 s (22 bands, 144 irreducible k-points) on 4 vCPUs (AMD EPYC), summing to 15 s.", "Together these used 4.1 vCPU-hours."]}}